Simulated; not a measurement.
{"series": "A molecule breaks one of a surface atom's bonds (the etchant: HCl; the proton's relay: none; the surface: amorphous Si₃N₄ with 4.3 NH₂ and 4.3 NH per nm²; the site: 2; the atom's end groups: F; the atom's bonds to the solid: 3; the kind of bond: one to the solid)", "what_changes": "the bond", "about": "These values are gathered from the members' own records, and the series may have further members that aren't given here. A pair of members is compared in the methods that have both. The methods disagree on it if two put it in opposite orders, each by more than any stated margin, and it's otherwise too close to tell if one is within that margin. Signs are counted likewise. A percentage is null where the mean size is within the margin. Agreement between methods doesn't show that they're right.", "quantities": [{"quantity": "the adsorption energy, in eV", "methods_and_checks": ["Plane-wave PAW DFT on slabs in VASP 6.6.1, with no zero-point terms. A learned potential proposed the structures, r²SCAN+rVV10 converged them, and any other method is a single point on those. Where 17 saddles from the same search were set against experiments, mostly for small molecules on silicon and metals, r²SCAN+rVV10's energy from the gas was off by 0.38 eV on average (70% of their mean size), and too low in 16. Against seven measured activation energies of eliminations from silanes, halodisilanes and germanes in the gas, r²SCAN+rVV10 with zero-point terms was off by 0.18 eV on average (8%), and missed our mark on the changes between like reactions (0.28 eV off, or about 100% of their mean size). On those molecules ωB97M-V (7%) and CCSD(T) (5%) met our marks. The highest step of one atom's removal didn't predict the measured activation energies of eight whole etches of Si and SiO₂, and missed our mark. Three of those, all by halogens or their atoms, had a stage for which no path to a stable product was found, and the other five were off by 0.8 eV on average (about 80%). These checks, and any counts of repeated searches, are from calculations in our DFT code, another code. The quickest 26 of 28 steps that were searched afresh in both codes had the same sort of outcome, though in one a search found only a part of the path. Their r²SCAN+rVV10 barriers and other energies differed by a mean 0.018 eV (under 2%), and by at most 0.05 eV but for two reaction energies (0.13 and 0.28 eV), whose searches probably found different products. The other 2 weren't compared. RPBE has no dispersion term, so can put a state that dispersion binds, as it does a large adsorbed molecule, far too high. The methods' agreement is therefore also counted without it."], "members": [{"member": "to *N (a back bond)", "note": "Its own record lists a doubt. In its adsorbed complex a proton is shared or has passed to a base.", "r²SCAN+rVV10": -1.14, "HSE06-D3(BJ)": -1.17, "rev-vdW-DF2": -1.09, "RPBE": -0.61}, {"member": "to *NH (a back bond)", "note": "Its own record lists a doubt. The bond may stay as a dative one, so this is an addition across it. In its adsorbed complex a proton is shared or has passed to a base.", "r²SCAN+rVV10": -1.14, "HSE06-D3(BJ)": -1.17, "rev-vdW-DF2": -1.09, "RPBE": -0.61}], "agreement": {"margin": 0.03, "all methods but RPBE": {"on_each_member's_sign": {"agree": 2, "disagree": 0}, "on_each_pair's_order": {"agree": 0, "disagree": 0, "too_close_to_tell": 1}}, "all methods": {"on_each_member's_sign": {"agree": 2, "disagree": 0}, "on_each_pair's_order": {"agree": 0, "disagree": 0, "too_close_to_tell": 1}}, "HSE06-D3(BJ) against r²SCAN+rVV10": {"on_each_member's_sign": {"agree": 2, "disagree": 0}, "on_each_pair's_order": {"agree": 0, "disagree": 0, "too_close_to_tell": 1}, "mean_difference": -0.03, "mean_absolute_difference_as_percent_of_the_mean_size": 2.6, "mean_absolute_difference_in_changes_between_members_as_percent_of_their_mean_size": null}, "rev-vdW-DF2 against r²SCAN+rVV10": {"on_each_member's_sign": {"agree": 2, "disagree": 0}, "on_each_pair's_order": {"agree": 0, "disagree": 0, "too_close_to_tell": 1}, "mean_difference": 0.05, "mean_absolute_difference_as_percent_of_the_mean_size": 4.4, "mean_absolute_difference_in_changes_between_members_as_percent_of_their_mean_size": null}, "RPBE against r²SCAN+rVV10": {"on_each_member's_sign": {"agree": 2, "disagree": 0}, "on_each_pair's_order": {"agree": 0, "disagree": 0, "too_close_to_tell": 1}, "mean_difference": 0.53, "mean_absolute_difference_as_percent_of_the_mean_size": 46.5, "mean_absolute_difference_in_changes_between_members_as_percent_of_their_mean_size": null}}}]}